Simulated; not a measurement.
{"formula": "HgZn3(CO3)4", "space_group": "R32", "property": "electric field gradients and quadrupole couplings", "method": {"name": "r²SCAN", "program": "dft", "known_error": "These runs use's own PAW data, which differ from the ground state's."}, "notes": ["The gradients are for atoms at rest. Vzz is the tensor's principal value of largest size. A coupling is the size of eQVzz/h, for the isotope's tabulated quadrupole moment Q (Stone, IAEA, INDC(NDS)-0833, 2021). A site's number counts its element's sites in the structure's order.", "Spin–orbit coupling is left out, which can move the gradients at and beside Hg. In our tests it moved some heavy elements' by next to nothing, and Bi's in Bi₂Se₃ by over half.", "We haven't compared a gradient at Hg with measurement, so the known error doesn't cover it.", "The remaining notes are on the crystal's structure and ground state.", "The gap in r²SCAN is typically 20 to 30% too narrow, by our tests."], "caution": "Some of these results are doubtful; see the notes after them.", "structure": {"cell": {"a": 9.553, "c": 7.767}, "sites": [["Hg", "3a", 0, 0, 0], ["Zn", "9d", 0.5384, 0, 0], ["C", "3b", 0, 0, 0.5], ["C", "9e", 0.46, 0, 0.5], ["O", "9e", 0.5939, 0, 0.5], ["O", "9e", 0.8654, 0, 0.5], ["O", "18f", 0.0072, 0.2061, 0.1802]], "relaxed_in": "r²SCAN", "starting_structure": "a calculated one from the Alexandria database"}, "values": {"sites": {"Hg": {"Vzz_1e21_V_per_m2": -6.61, "asymmetry": 0.0, "Vzz_axis": "along c", "isotope": "201Hg", "quadrupole_coupling_size_MHz": 61.9, "highest_NQR_line_MHz": 30.9}, "Zn": {"Vzz_1e21_V_per_m2": -0.98, "asymmetry": 0.27, "isotope": "67Zn", "quadrupole_coupling_size_MHz": 2.9, "highest_NQR_line_MHz": 0.857}, "C1": {"Vzz_1e21_V_per_m2": 3.31, "asymmetry": 0.0}, "C2": {"Vzz_1e21_V_per_m2": 3.25, "asymmetry": 0.06}, "O1": {"Vzz_1e21_V_per_m2": 11.8, "asymmetry": 0.98, "isotope": "17O", "quadrupole_coupling_size_MHz": 7.33, "highest_NQR_line_MHz": 1.94}, "O2": {"Vzz_1e21_V_per_m2": -12.8, "asymmetry": 0.91, "isotope": "17O", "quadrupole_coupling_size_MHz": 7.92, "highest_NQR_line_MHz": 2.13}, "O3": {"Vzz_1e21_V_per_m2": -11.7, "asymmetry": 1.0, "isotope": "17O", "quadrupole_coupling_size_MHz": 7.26, "highest_NQR_line_MHz": 1.92}}}, "ground_state": {"method": "r²SCAN", "program": "dft", "energy_above_hull_meV_per_atom": 14, "magnetic_order": "none"}, "notes_on_the_results": {"notes": ["Where the asymmetry is near 1, Vzz's sign and axis say little."]}, "run_times": {"this_property": ["r²SCAN single point with electric field gradients (20 atoms, 176 k-points): 25 s on 4 vCPUs (Intel Xeon)."]}}